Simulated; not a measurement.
{"formula": "Ti3SiC2", "space_group": "P6_3/mmc", "property": "a first look at the mean thermal expansion and, from orthorhombic up, each axis's", "method": {"name": "quasi-harmonic phonons in a learned potential, starting from the crystal as relaxed in r²SCAN", "program": "the learned potential PET-MAD", "settings": {"potential": "PET-MAD"}, "in_general": "The potential, not DFT, relaxes the crystal, whose phonons are calculated with it pulled and pushed. Grüneisen's relation gives the expansion, at the volume of 0 K. A potential's phonons can change erratically with strain. Which axis expands most is often wrong. The potential gives the forces and stresses. Our own scripts relax the crystal and take its compliance and force constants by finite differences, phonopy interpolates those, and the scripts sum over the modes."}, "caution": "Some of these results are doubtful; see the notes after them.", "structure": {"cell": {"a": 3.067, "c": 17.68}, "sites": [["Ti", "2a", 0, 0, 0], ["Ti", "4f", "1/3", "2/3", 0.1349], ["Si", "2b", 0, 0, 0.25], ["C", "4f", "1/3", "2/3", 0.5725]], "relaxed_in": "r²SCAN", "starting_structure": "a measured one from the Crystallography Open Database"}, "values": {"mean_linear_thermal_expansion_at_300_K_by_a_learned_potential_in_10⁻⁶/K": null, "mean_linear_thermal_expansion_from_300_to_1000_K_by_a_learned_potential_in_10⁻⁶/K": null, "mean_Grüneisen_parameter_at_300_K_by_a_learned_potential": null, "thermal_pressure_coefficient_at_300_K_by_a_learned_potential_in_MPa/K": null, "Reuss_bulk_modulus_at_300_K_by_a_learned_potential_in_GPa": null, "heat_capacity_at_constant_pressure_at_300_K_by_a_learned_potential_in_J/(K·mol_of_atoms)": null, "thermal_expansion_along_a_at_300_K_by_a_learned_potential_in_10⁻⁶/K": null, "thermal_expansion_along_b_at_300_K_by_a_learned_potential_in_10⁻⁶/K": null, "thermal_expansion_along_c_at_300_K_by_a_learned_potential_in_10⁻⁶/K": null}, "notes_on_the_results": {"notes": ["Thermal expansion, quasi-harmonic to first order, in the learned potential PET-MAD, which learned r²SCAN: not settled, since on a structure that the potential relaxed and DFT didn't, the crystal's phonons, averaged over its pulls and pushes, have an imaginary mode of 44i cm⁻¹ at q = (0.34, 0.32, 0.12), which has 97% of its kinetic energy on Si. It may be unstable, or turn so under a slight strain, but a potential can also invent such a mode. Here q is in the reciprocal axes of the conventional cell."]}, "run_times": {"this_calculation": ["The learned potential PET-MAD, relaxation (12 atoms): 22 s on 4 vCPUs (Intel Xeon).", "The learned potential PET-MAD, relaxation, and quasi-harmonic phonons in supercells (12-atom unit cell): 4.1 min on 4 vCPUs (Intel Xeon).", "Together these used 18 vCPU-minutes."]}}